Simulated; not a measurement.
{"formula": "Y2CoPdO6", "space_group": "P2_1/c", "property": "relaxed structure and formation energy", "method": {"name": "r²SCAN+U (U = 2.3 eV on Co)", "program": "dft", "known_error": "On oxides and halides with a U in our tests, it missed measured formation enthalpies by 0.03 eV per atom and volumes by 1% on average. Its competing phases and elements may have used any of our builds. Put on one zero, their energies agreed within 0.13 meV per atom in nine of ten, but about one magnetic run in fifty ended in another state."}, "notes": ["A learned potential took the relaxation's first steps, and DFT finished it. No distortion of lower symmetry was looked for, except any that an order of spins or orbitals brings, so the crystal may be unstable against one.", "The hull is built from a list of measured and predicted phases of these elements, in the same method. Most of those were relaxed by a learned potential and then loosely by DFT, which in a few left the potential's cell as it was.", "The energies of the metals with a U, and of O₂, F₂ and Cl₂, each have a shift that is fitted to measured formation enthalpies.", "A label such as O1 counts that element's sites, in the structure's order.", "Our list of phases has no other structure of this formula, so none was compared.", "Its gap is called direct or indirect in the zone of the magnetic cell, which is twice as large as the crystal's primitive cell and folds its bands.", "In our tests on oxides, the gap in r²SCAN with a U missed measured ones by 0.5 eV on average, and was about as often too wide as too narrow.", "r²SCAN+U can choose the wrong magnetic order, or give one to a crystal that really has none."], "caution": "Some of these results are doubtful; see the notes after them.", "values": {"formation_energy_eV_per_atom": -2.474, "energy_above_hull_meV_per_atom": 21, "band_gap_eV": 1.62, "gap_is_direct": false, "least_direct_gap_eV": 1.74, "density_g_per_cm3": 6.39, "volume_Å3_per_atom": 11.42, "magnetic_order": "antiferromagnetic", "kind_of_order_is_decided_in_this_method": true, "net_moment_μB_per_formula_unit": 0.0, "dimensions_of_bonding": 3, "is_polar": false, "nearest_neighbours_Å": {"Pd–O": 2.01, "Co–O": 2.03, "Y–O": 2.24}, "neighbours": {"Y": "8 O at 2.24 to 2.69 Å [1 more O at 3.22 Å]", "Co": "6 O (2 at 2.03, 2 at 2.07 and 2 at 2.08 Å) [CoO₆ octahedron, angles 87 to 93°]", "Pd": "6 O (2 at 2.01, 2 at 2.02 and 2 at 2.03 Å) [PdO₆ octahedron]", "O1": "1 Pd at 2.02 Å, 1 Co at 2.08 Å and 3 Y (1 at 2.27, 1 at 2.50 and 1 at 2.67 Å)", "O2": "1 Pd at 2.03 Å, 1 Co at 2.07 Å and 3 Y (1 at 2.28, 1 at 2.48 and 1 at 2.69 Å)", "O3": "1 Pd at 2.01 Å, 1 Co at 2.03 Å and 2 Y at 2.24 and 2.29 Å"}, "shortest_distances_of_other_pairs_Å": {"Y–Co": 3.08, "Y–Pd": 3.08, "Y–Y": 3.72, "Co–Pd": 3.8}, "lowest_mixture_of_other_formulas": [{"formula": "Y2O3", "space_group": "Ia-3", "share_of_atoms": 0.306, "formation_energy_eV_per_atom": -3.96, "structure_is_from": "the Materials Project"}, {"formula": "Y2Pd2O7", "space_group": "Fd-3m", "share_of_atoms": 0.306, "formation_energy_eV_per_atom": -2.241, "structure_is_from": "Alexandria"}, {"formula": "Co3O4", "space_group": "Fd-3m", "share_of_atoms": 0.233, "formation_energy_eV_per_atom": -1.309, "structure_is_from": "the Materials Project"}, {"formula": "YPd2O4", "space_group": "I4_1/a", "share_of_atoms": 0.156, "formation_energy_eV_per_atom": -1.891, "structure_is_from": "the Materials Project"}], "energy_above_that_mixture_meV_per_atom": 21}, "structure": {"cell": {"a": 5.271, "b": 5.704, "c": 9.243, "beta": 124.73}, "sites": [["Y", "4e", 0.2263, 0.0761, 0.7499], ["Co", "2a", 0, 0, 0], ["Pd", "2d", 0.5, 0, 0.5], ["O", "4e", 0.1296, 0.1893, 0.4418], ["O", "4e", 0.2563, 0.6976, 0.4392], ["O", "4e", 0.3711, 0.0459, 0.251]], "relaxed_in": "r²SCAN+U (U = 2.3 eV on Co)", "before_relaxation": {"source": "a calculated one from the Alexandria database", "space_group": "P2_1/c", "cell": {"a": 5.322, "b": 5.762, "c": 9.336, "beta": 124.73}, "sites": [["Y", "4e", 0.2255, 0.0763, 0.7497], ["Co", "2a", 0, 0, 0], ["Pd", "2d", 0.5, 0, 0.5], ["O", "4e", 0.1266, 0.1913, 0.4403], ["O", "4e", 0.2528, 0.6957, 0.4388], ["O", "4e", 0.3704, 0.0473, 0.2488]]}}, "notes_on_the_results": {"notes": ["Through its 8 O, Y shares faces with 1 Co and 1 Pd, edges with 4 Y, 2 Co and 2 Pd, and corners with 6 Y, 1 Co and 1 Pd. Through its 6 O, Co shares faces with 2 Y, edges with 4 Y, and corners with 2 Y and 6 Pd. Through its 6 O, Pd shares faces with 2 Y, edges with 4 Y, and corners with 2 Y and 6 Co.", "The formation energy is relative to hcp Y (ferromagnetic in r²SCAN, unlike the real metal; the moments lower that metal by about 40 meV per Y atom), Co's fitted energy, fcc Pd (ferromagnetic in r²SCAN, unlike the real metal; the moments lower that metal by about 10 meV per Pd atom) and O₂'s fitted energy.", "Occupations of the d shells' natural orbitals, out of 1 for each spin, with U = 2.3 eV on Co: Co, majority 1.00 × 2, 0.99, 0.96 × 2 and minority 0.97, 0.96, 0.15, 0.13, 0.07.", "The electrons with a U may settle in several states, and this is the lowest that a search found in this cell."]}, "run_times": {"relaxation_and_ground_state": ["The learned potential PET-OMat, first guess at the structure, which DFT may not use (20 atoms): 11 s on 4 vCPUs (AMD EPYC).", "r²SCAN+U single point, 10 runs: from 6 s (20 atoms, 36 k-points, light settings) to 52 s (40 atoms, 12 k-points, spin-polarised, light settings) on 4 vCPUs (AMD EPYC), summing to 4.7 min.", "r²SCAN+U single point, 12 runs: from 7 s (20 atoms, 36 k-points, spin-polarised, light settings) to 2.0 min (40 atoms, 96 k-points, spin-polarised) on 16 vCPUs (AMD EPYC), summing to 6.1 min.", "r²SCAN+U search for the lowest filling of the orbitals, 2 runs (spin-polarised, light settings): 57 s (40 atoms, 8 k-points) and 1.9 min (20 atoms, 12 k-points) on 4 vCPUs (AMD EPYC).", "r²SCAN+U relaxation, 3 runs (20 atoms): from 13 s (48 k-points, 8 steps) to 22 s (48 k-points, spin-polarised, 5 steps) on 16 vCPUs (AMD EPYC), summing to 51 s.", "r²SCAN+U single point with band energies, 2 runs (40 atoms, 96 k-points, spin-polarised): 1.8 min (bands at 30 k-points) and 2.1 min (bands at 72 k-points) on 16 vCPUs (AMD EPYC).", "Together these used 3.4 vCPU-hours."]}}